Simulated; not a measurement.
{"formula": "TiFeRuSi", "space_group": "F-43m", "property": "Raman spectrum", "method": {"name": "harmonic modes at Γ, from force constants, Born charges and Raman tensors by perturbation theory in r²SCAN, with Placzek's formula for a powder's areas at 532 nm and 300 K, off resonance", "program": "The DFT code, with our own scripts for the modes, their symmetries and their areas", "known_error": "In our tests on 40 insulators, half of 110 measured Raman lines were met within 1.4%, and nine in ten within 7%; the line of largest area was the one that is measured strongest in 8 of 10 crystals (whose spectra we took from memory), and no efficiency was set against a measured one."}, "notes": ["Strongest means of largest area. Widths aren't calculated, and a narrow line may stand taller.", "Only a few kinds of bond are examined in naming a mode's motion, so it may also stretch others.", "Stability away from Γ wasn't calculated.", "The remaining notes are on the crystal's structure and ground state.", "r²SCAN puts the magnetic metals Cr, Fe and Co too low in energy beside many of their compounds, so one that has been made can seem unstable, most of all where that element is among its competing phases.", "In an intermetallic compound, boride, carbide or silicide of a transition metal, the gap in r²SCAN can be too wide as well as too narrow."], "caution": "Some of these results are doubtful; see the notes after them.", "values": {"lines_allowed_by_symmetry": 3, "strongest_line_cm-1": 294, "strongest_line_percent_of_area": 70, "strongest_line_efficiency_1e-9_per_cm_per_sr": 2000, "total_efficiency_1e-9_per_cm_per_sr": 2800, "lines": [{"frequency_cm-1": 285, "symmetry": "T2", "area_percent_of_strongest": 42, "kinetic_energy_and_motion": "Ti 45%, Fe 43%; stretches Fe–Si"}, {"frequency_cm-1": 294, "symmetry": "T2", "area_percent_of_strongest": 100, "kinetic_energy_and_motion": "Ru 54%, Fe 32%"}, {"frequency_cm-1": 323, "symmetry": "T2", "area_percent_of_strongest": "<1", "kinetic_energy_and_motion": "Si 76%, Ti 23%; stretches Ru–Si and Fe–Si"}], "optical_modes_by_where_symmetry_allows_them": {"Raman and infrared": "3T2"}, "mean_electronic_permittivity": 26.05}, "structure": {"cell": {"a": 5.821}, "sites": [["Ti", "4a", 0, 0, 0], ["Fe", "4c", 0.25, 0.25, 0.25], ["Ru", "4d", 0.75, 0.75, 0.75], ["Si", "4b", 0.5, 0.5, 0.5]], "relaxed_in": "r²SCAN", "starting_structure": "a calculated one from the Open Quantum Materials Database"}, "ground_state": {"method": "r²SCAN", "program": "dft", "energy_above_hull_meV_per_atom": 39, "magnetic_order": "none"}, "notes_on_the_results": {"notes": ["With a least direct gap of only 0.72 eV in r²SCAN, the Raman strengths are rough, and in our test a gap of 1.2 eV gave ZnO the wrong strongest line. They grow fast as a gap narrows, so any error in the gap shows in them, and a laser of 2.33 eV that is near the real gap, or above it, gives other strengths, by resonance.", "Polar modes are given at their transverse frequencies, with only the Raman area that is scattered within about 15 cm⁻¹ of those. Their longitudinal and oblique waves scatter at other frequencies, up to 407 cm⁻¹, and are left out of the lines, the total and the shares."]}, "run_times": {"this_property": ["r²SCAN DFPT Γ-point phonons, permittivity and Born charges with their ground state (4 atoms, 9×9×9 k-mesh, further k-points of its own for the field's response): 31 s on 4 vCPUs (AMD EPYC).", "r²SCAN DFPT Raman tensors and χ⁽²⁾ with their ground state (4 atoms, 6×6×6 k-mesh, 11×11×11 k-mesh for the density and further k-points of its own for the field's response): 47 s on 16 vCPUs (Intel Xeon).", "Together these used 15 vCPU-minutes."]}}